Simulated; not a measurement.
{"property": "migration barrier of a dopant or an impurity", "host": "SnO2", "host_structure": "rutile", "guest": "Mn", "defect": "interstitial Mn", "charge": 2, "unpaired_electrons": 5, "choice_of_charge": "A rough first look in r²SCAN tried the charges +3, +2, +1 and 0, and set aside +1 and 0, for which it had no lowest form that held its carriers. This one was taken as the lowest of the rest over part of the gap. It needn't be the stable one at a given Fermi level.", "definition": "The highest point of the lowest path that was found on which the guest can travel without end in at least one direction, counted from the defect's lowest form (a form is a relaxed local minimum), at a fixed charge and spin. As for diffusion in equilibrium, the path needn't pass through that form, though a guest that starts there has to get out of it first. The guest may take a host atom's site while that atom stays beside it (within 3.3 Å for the lowest form, unless the path has a lower one, and about 4.7 Å on the way, or 0.3 Å more in the larger cell). It leaves out the energy to form the defect, and any trapping at others.", "method": "Plane-wave PAW DFT in our DFT code, on the host's r²SCAN lattice, with the supercell fixed and all atoms free. Forms were relaxed from many starts and joined by climbing-image elastic bands, in r²SCAN at 420 eV, in 72 sites with one mean-value k-point. The search then went on from its low forms and hops in 270 sites with one mean-value k-point. In all it took 196 relaxations and 110 bands in r²SCAN. r²SCAN's barrier is from single points on the deciding structures, at 520 eV with 2×2×2 k-points. HSE06's adds to each of those the change from r²SCAN to HSE06 in the 72-site cell, where both relaxed the forms and the bands. HSE06 had no search of its own. The number of unpaired electrons was held, and a path on which it changes could be lower. A charged cell has a uniform background, and no correction, which would nearly cancel in a barrier. There is no zero-point, thermal, spin–orbit or added dispersion term.", "known_errors": "Against measured barriers of interstitials, r²SCAN missed 13 in covalent semiconductors, mostly silicon, by 0.11 eV on average (at worst 0.75 too low); 5 of H, Li and He in TiO₂, SnO₂ and In₂O₃ by 0.42 eV on average (at worst 1.15 too low); and 10 loosely measured ones, most in nitrides, by 0.43 eV on average (at worst 1.15 too low). HSE06 did about as well. None was of a halogen or in HfO₂, ZrO₂ or Al₂O₃, and a measured barrier can include trapping or be along a harder direction. The search can miss a lower form or path. A second one, with other random starts and twice the effort, moved 3 of 97 barriers by over 0.1 eV. VASP, on the same structures, came within 0.02 eV of 18 r²SCAN barriers of closed-shell defects in hosts with a gap, on average, and 0.11 at worst.", "migration_barrier_eV": {"r2SCAN": 0.19, "HSE06": 0.15}, "r2SCAN_barrier_is_for_travel": "along [0 0 1]", "directions": {"about": "These are r²SCAN's as relaxed, and those by extent count from form A. Directions and planes are in the conventional cell, and stand for their equivalents, which together may span more dimensions than one path does. All but the lowest had a lighter search, and so are upper bounds.", "r2SCAN_barriers_by_extent_of_travel_eV": {"along [0 0 1]": 0.18, "in all three dimensions": 1.74}}, "path": {"about": "Structures and energies here are r²SCAN's as relaxed, before the final single points, and energies count from form A. A letter stands for all of a form's copies by symmetry, and a hop may be taken either way. Up to five of the lowest forms are listed, with those on the path. Other atoms than those named may lie well off their sites.", "forms": {"A": {"r2SCAN_energy_eV": 0.0, "is": "Mn between the sites. Nearest to the guest are 2 O at 1.93 Å and 4 O at 2.20 Å."}}, "hops": [{"hop": 1, "between": ["A", "A"], "largest_moves": "Mn by 1.6 Å", "r2SCAN_energies_along_it_eV": [0.0, 0.1, 0.18, 0.1, -0.01], "is_the_highest": true}], "a_sequence_of_hops_that_repeats": [1], "at_the_highest_saddle": "Nearest to the guest are 4 O at 1.98 Å."}, "other_spins_with_energies_over_this_lowest_form": [{"unpaired_electrons": 3, "lowest_form_eV": {"r2SCAN_in_the_smaller_cell": 0.49}, "top_of_its_path_eV": {"r2SCAN_in_the_smaller_cell": 1.17}}, {"unpaired_electrons": 1, "lowest_form_eV": {"r2SCAN_in_the_smaller_cell": 1.04}, "top_of_its_path_eV": {"r2SCAN_in_the_smaller_cell": 2.0}}], "r2SCAN_as_relaxed_by_sites_in_the_supercell_eV": {"72": 0.17, "270": 0.18, "72, for the larger cell's form and saddle": 0.17}, "structures": {"about": "The cells are the host's r²SCAN ones. The atoms are those within 4.5 Å of the guest, in Å from it, as r²SCAN relaxed them. The saddle needn't lie beside the lowest form.", "space_group": "P4_2/mnm (136)", "conventional_cell_ang": [[4.76, 0.0, 0.0], [0.0, 4.76, 0.0], [0.0, 0.0, 3.2]], "supercell_ang": [[14.28, 0.0, 0.0], [0.0, 14.28, 0.0], [0.0, 0.0, 16.002]], "lowest_form": ["Mn 0.00 0.00 0.00", "O 1.06 1.60 0.00", "O -1.06 -1.60 0.00", "O -1.39 0.85 -1.48", "O 1.39 -0.85 1.48", "O 1.39 -0.85 -1.48", "O -1.39 0.85 1.48", "Sn 2.69 0.04 0.00", "Sn -2.70 -0.04 0.00", "Sn 0.01 -2.51 -1.64", "Sn -0.01 2.51 -1.64", "Sn -0.01 2.51 1.64", "Sn 0.01 -2.51 1.64", "O -0.93 3.32 0.00", "O 0.93 -3.32 0.00", "O 0.90 1.47 -3.16", "O -0.90 -1.47 -3.16", "O 0.90 1.47 3.17", "O -0.90 -1.47 3.17", "O -3.36 -0.94 -1.65", "O 3.36 0.94 -1.65", "O 3.36 0.94 1.65", "O -3.36 -0.94 1.65", "Sn -2.35 0.00 -3.20", "Sn 2.35 0.00 -3.20", "Sn 2.35 0.00 3.20", "Sn -2.35 0.00 3.20", "O 3.90 -1.51 0.00", "O -3.91 1.51 0.00", "O -1.46 -3.89 -1.60", "O 1.46 3.89 -1.60", "O 1.46 3.89 1.61", "O -1.46 -3.89 1.61"], "highest_saddle": ["Mn 0.00 0.00 0.00", "O 1.53 1.00 -0.76", "O -1.53 -1.00 -0.76", "O 1.00 -1.53 0.76", "O -1.00 1.53 0.77", "Sn 0.02 2.64 -0.84", "Sn -0.02 -2.64 -0.84", "Sn 2.63 -0.02 0.84", "Sn -2.63 0.02 0.84", "O -0.87 1.44 -2.31", "O 0.87 -1.44 -2.31", "O 1.44 0.87 2.31", "O -1.44 -0.87 2.31", "Sn 2.41 -0.01 -2.41", "Sn -2.41 0.00 -2.41", "Sn 0.00 2.41 2.41", "Sn -0.01 -2.41 2.41", "O 3.33 -0.93 -0.81", "O -3.33 0.93 -0.81", "O 0.93 3.33 0.82", "O -0.93 -3.33 0.82", "O 0.95 3.35 -2.46", "O -0.95 -3.35 -2.46", "O 3.35 -0.95 2.46", "O -3.35 0.95 2.46", "O -1.49 3.92 -0.81", "O 1.49 -3.92 -0.81", "O 3.92 1.49 0.81", "O -3.92 -1.49 0.81", "O 1.44 0.91 -3.98", "O -1.44 -0.91 -3.98", "O 0.91 -1.44 3.98", "O -0.91 1.44 3.98"]}, "warnings_in_any_run_including_those_set_aside": {"cutoff_below_recommended": "The cutoff of 420 eV is below the recommended 500 eV.", "changed_orbitals": "An atom's p, d or f electrons moved to other orbitals or atoms between two SCF runs.", "changed_spin": "The magnetic moment of an atom or the cell changed by 0.3 Bohr magnetons between two SCF runs.", "neb_end_point": "The last end point has a residual force of 0.143 eV/Å, so the barrier from this end point is underestimated.", "neb_electronic_states": "The barrier may be based on energies from two different electronic states."}, "run_times": ["a first look at one charge, with several r²SCAN relaxations side by side, in our DFT code (73 atoms): 500 s on 16 vCPUs (AMD EPYC).", "a stretch of the search, which is many r²SCAN relaxations and elastic bands, in our DFT code, 5 runs (73 atoms): 2,779 to 6,556 s each on 16 vCPUs (AMD EPYC, Intel Xeon).", "r²SCAN single point, in our DFT code, 9 runs (73 atoms): 13 to 46 s each on 16 vCPUs (AMD EPYC, Intel Xeon).", "a stretch of the search, which is many r²SCAN relaxations and elastic bands, in our DFT code, 3 runs (73 to 271 atoms): 3,967 to 8,195 s each on 32 vCPUs (AMD EPYC, Intel Xeon).", "r²SCAN single point, at the higher cutoff and on the finer mesh, in our DFT code, 2 runs (271 atoms): 745 to 820 s each on 16 vCPUs (AMD EPYC).", "relaxations in r²SCAN and then in HSE06, in our DFT code (73 atoms): 106 s on 16 vCPUs (AMD EPYC).", "elastic bands in r²SCAN and then in HSE06, with their ends' relaxations, in our DFT code (73 atoms): 556 s on 16 vCPUs (AMD EPYC).", "HSE06 single point, in our DFT code (73 atoms): 90 s on 16 vCPUs (AMD EPYC)."]}